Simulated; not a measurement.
{"material": "amorphous SiO₂/largely crystalline HfO₂ with an oxide layer of 75% Ac and 25% Lu", "family": "dipole layers between amorphous silica and largely crystalline hafnia", "design": {"dopant": "Ac", "codopant": "Lu", "share": 25}, "added_cations_1e14_per_cm2": {"Ac": 5.44, "Lu": 1.81}, "method": "Learned potentials made this structure. NEP89 quenched the two films, and PET-MAD relaxed them, and then, with every mass set to 25 u, melted the middle of the stack at 5000 K, held it at 3200 K for 4.5 ps, cooled it to 1400 K in 9 ps and then to 100 K, and relaxed it. r²SCAN at 500 eV (PAW, Γ point, dipole correction) then relaxed it for up to 12 steps, towards 0.12 eV/Å. Atoms tagged 0 stayed where the potentials put them, and those tagged 2 moved as one body. The undoped stacks' and crystalline oxides' values were calculated beforehand in the DFT code, with the same PAW files. A threshold shift is the vacuum step of a blank, which is the same stack with a layer of HfO₂, less this stack's.", "check_against_measurements": "This method missed its check: for six elements, differences between mean shifts were 0.32 V off, where 0.25 was allowed and predicting no change gives 0.44. That supports a large change's direction, and not its size. The other quantities are unchecked. No measured shift was compared for Ac. No measured shift was compared for Lu.", "limits": "There is no silicon channel, gate metal or fixed charge, and the layer was put at the interface by hand. The potentials have no explicit long-range electrostatics. PET-MAD's energies favour large dipoles more than r²SCAN's do, so it probably exaggerates differences between layers. The slab's free faces can set its gap. The melt's height is fixed by an assumed volume for each oxide, which the added thickness mostly repeats.", "note": "This is one small glass. Its step scatters from glass to glass by 0.6 to 1.2 V, depending on the layer, so only the mean of many is a prediction. A state's shares are as the DFT code divides it among the atoms, and another division would give other shares.", "zero_of_the_shifts": "The blank only adds HfO₂ to HfO₂, which should shift nothing, yet its vacuum step lies 0.26 ± 0.05 V from that of the stack with no layer, for an unknown cause. So the zero of these shifts is unsure by about that much, and those from the blank were mostly more negative than the measured ones.", "threshold_shift_of_all_cells_V": {"mean": -0.499, "standard_error": 0.071, "cells": 128, "mean_from_the_stack_with_no_layer": -0.234}, "r2SCAN": {"vacuum_step_hafnia_less_silica_eV": -0.048, "slab_gap_eV": 3.889, "highest_filled_state_shares": {"O": 0.92, "Si": 0.01, "Hf": 0.0, "Ac": 0.03, "Lu": 0.04}, "lowest_empty_state_shares": {"O": 0.69, "Si": 0.26, "Hf": 0.0, "Ac": 0.04, "Lu": 0.0}, "threshold_shift_V": -1.536, "largest_force_left_eV_per_angstrom": 0.112, "dopants": {"Ac": {"effective_coordination_number": 5.4, "oxygen_bond_angstrom": 2.521, "share_of_its_oxygens_on_Si": 0.54, "share_of_its_oxygens_on_Hf": 0.46}, "Lu": {"effective_coordination_number": 4.75, "oxygen_bond_angstrom": 2.18, "share_of_its_oxygens_on_Si": 0.2, "share_of_its_oxygens_on_Hf": 0.6}}, "Si_O_Si_bridges": 41, "oxygens_on_one_Si": 14, "O_O_bonds": 0}, "structure_from_the_learned_potentials": {"cell_angstrom": [10.5, 10.5, 30.0], "elements": "O O Si O O O O Si O O O Si O O O Si O Si Si O O O O O O O Si O Si Si O O O Si O O Si O Si O Si O O O O Si O O Si O Si O O O O Si O O Si O O Si Si O O Si Si O Si Si O O O Hf O Hf O Hf Hf Hf Hf Hf O O O O O Hf O O O O O O O Hf O Hf O Hf O Hf O O Hf O Hf O Hf O O O Hf O O O O Hf O O O O O Hf O Hf Hf O O O Hf O Hf O O O O Hf O Hf O O O O O Ac O O Ac Ac O Ac O Lu O Ac O O O Ac Lu O O O", "tags": "01110110011110011111010011011001010100000110011000001100011110110000110111122212122222121112121122212221112212111122212212121121121111112222212111111111111111111111", "positions_angstrom": [[8.967, 6.445, 8.411], [9.988, 9.771, 13.255], [1.35, 1.825, 10.936], [5.13, 6.698, 10.011], [9.405, 0.626, 8.298], [9.28, 6.452, 12.828], [9.292, 5.023, 10.552], [9.169, 3.607, 6.542], [5.308, 5.463, 5.584], [6.482, 2.61, 13.226], [5.197, 0.551, 14.571], [6.286, 6.875, 11.131], [2.242, 4.056, 15.064], [7.286, 8.563, 8.175], [1.901, 3.538, 7.824], [0.414, 8.344, 15.987], [8.997, 0.408, 11.056], [2.002, 4.331, 9.205], [9.809, 10.46, 9.7], [3.256, 9.747, 10.248], [4.008, 9.13, 7.664], [3.565, 4.758, 9.428], [6.119, 5.39, 8.016], [0.86, 5.498, 9.085], [4.703, 8.252, 14.873], [8.724, 1.432, 13.578], [3.455, 10.267, 8.66], [6.94, 5.488, 11.661], [5.084, 6.966, 13.921], [6.698, 5.622, 6.464], [3.082, 10.198, 5.502], [0.785, 0.618, 10.0], [2.336, 0.606, 7.836], [9.724, 0.656, 12.533], [7.866, 4.524, 6.117], [0.488, 1.688, 12.302], [9.377, 0.523, 6.671], [7.292, 7.122, 6.109], [1.704, 3.716, 6.222], [3.676, 7.601, 5.369], [1.979, 0.696, 6.241], [3.707, 6.232, 13.561], [5.724, 7.673, 12.447], [3.804, 6.419, 7.548], [4.608, 0.813, 9.182], [5.218, 1.652, 13.415], [5.08, 0.716, 12.015], [8.884, 2.026, 6.218], [8.414, 7.812, 9.086], [9.402, 3.874, 8.128], [4.685, 5.792, 8.74], [0.396, 0.261, 6.093], [1.388, 3.348, 10.373], [3.984, 2.641, 13.815], [2.661, 4.949, 5.659], [9.754, 5.168, 9.032], [0.123, 4.007, 5.86], [8.739, 3.889, 12.71], [7.99, 2.91, 13.723], [3.702, 2.474, 16.737], [7.589, 7.64, 10.495], [7.172, 8.71, 6.541], [8.546, 5.318, 11.966], [2.903, 1.581, 11.284], [8.358, 9.813, 6.172], [4.127, 9.036, 6.048], [3.829, 6.07, 5.966], [2.122, 2.226, 5.665], [3.067, 2.692, 15.174], [4.084, 0.622, 10.744], [5.762, 9.239, 5.875], [9.648, 8.844, 9.464], [3.585, 10.076, 16.728], [7.232, 2.884, 19.197], [9.13, 1.655, 18.873], [3.825, 9.352, 23.097], [0.324, 5.47, 24.577], [2.072, 1.515, 24.2], [0.323, 8.153, 19.187], [7.321, 4.108, 23.107], [5.744, 5.659, 20.522], [2.074, 6.767, 24.205], [9.063, 5.518, 22.625], [7.325, 7.915, 24.631], [9.061, 0.267, 22.614], [0.323, 7.913, 24.627], [1.512, 9.932, 18.719], [0.323, 4.104, 23.102], [9.123, 6.883, 18.711], [9.08, 9.411, 18.969], [7.361, 1.51, 20.656], [5.576, 8.237, 22.816], [5.17, 2.035, 19.426], [2.072, 5.517, 22.621], [6.971, 2.109, 17.376], [3.89, 3.583, 18.68], [7.321, 2.662, 24.629], [7.323, 9.353, 23.097], [9.07, 2.991, 22.813], [9.051, 5.607, 20.413], [9.072, 8.237, 22.813], [0.322, 9.352, 23.098], [7.318, 0.22, 24.571], [0.246, 4.288, 20.963], [7.331, 8.175, 19.093], [0.188, 6.8, 20.717], [9.069, 1.517, 24.199], [5.571, 2.991, 22.815], [1.97, 0.293, 20.495], [5.574, 5.519, 22.623], [3.814, 9.995, 20.876], [5.253, 7.332, 19.653], [0.233, 2.922, 19.329], [5.981, 9.844, 18.641], [3.824, 0.218, 24.57], [2.075, 2.988, 22.81], [0.323, 2.661, 24.622], [9.057, 0.306, 20.467], [5.57, 0.268, 22.611], [3.824, 7.912, 24.627], [7.353, 4.285, 20.945], [2.073, 8.238, 22.813], [5.811, 4.464, 18.834], [5.575, 6.766, 24.21], [7.302, 9.525, 20.932], [2.081, 0.79, 17.258], [5.571, 1.513, 24.2], [7.459, 6.815, 20.649], [3.825, 4.632, 20.699], [0.315, 0.22, 24.57], [5.66, 0.293, 20.419], [0.314, 1.526, 20.75], [1.925, 5.687, 20.539], [0.719, 2.586, 17.304], [1.782, 4.339, 19.001], [0.348, 9.492, 20.95], [7.32, 5.471, 24.587], [9.072, 6.768, 24.209], [3.82, 2.66, 24.629], [3.823, 4.104, 23.104], [2.07, 0.265, 22.617], [7.454, 10.221, 15.849], [3.823, 5.47, 24.579], [2.316, 7.269, 19.481], [9.034, 4.175, 18.868], [1.191, 5.803, 13.603], [8.176, 3.351, 15.237], [1.434, 7.918, 14.759], [7.838, 8.762, 14.049], [4.134, 7.566, 17.6], [3.551, 5.195, 17.448], [8.184, 5.741, 16.36], [10.48, 5.436, 15.554], [5.716, 0.498, 16.759], [2.466, 1.809, 19.137], [9.099, 1.281, 16.398], [6.478, 6.408, 14.579], [2.129, 1.356, 15.162], [0.967, 7.513, 17.285], [2.966, 9.726, 14.256], [1.443, 4.796, 16.889], [0.652, 9.975, 16.225], [9.363, 7.99, 15.672], [6.692, 7.372, 17.4]]}, "structure_after_r2SCAN": {"cell_angstrom": [10.5, 10.5, 30.0], "elements": "O O Si O O O O Si O O O Si O O O Si O Si Si O O O O O O O Si O Si Si O O O Si O O Si O Si O Si O O O O Si O O Si O Si O O O O Si O O Si O O Si Si O O Si Si O Si Si O O O Hf O Hf O Hf Hf Hf Hf Hf O O O O O Hf O O O O O O O Hf O Hf O Hf O Hf O O Hf O Hf O Hf O O O Hf O O O O Hf O O O O O Hf O Hf Hf O O O Hf O Hf O O O O Hf O Hf O O O O O Ac O O Ac Ac O Ac O Lu O Ac O O O Ac Lu O O O", "tags": "01110110011110011111010011011001010100000110011000001100011110110000110111122212122222121112121122212221112212111122212212121121121111112222212111111111111111111111", "positions_angstrom": [[8.967, 6.445, 8.411], [10.255, 9.546, 13.026], [1.396, 1.785, 10.911], [5.138, 6.712, 9.982], [9.405, 0.626, 8.298], [9.263, 6.133, 12.788], [9.324, 4.836, 10.52], [9.169, 3.607, 6.542], [5.308, 5.463, 5.584], [6.526, 2.117, 13.111], [5.376, -0.067, 14.464], [6.321, 6.751, 11.095], [2.306, 3.422, 15.048], [7.286, 8.563, 8.175], [1.901, 3.538, 7.824], [0.5, 7.687, 15.917], [9.042, 0.339, 11.02], [2.001, 4.326, 9.21], [9.85, 10.431, 9.674], [3.206, 9.705, 10.19], [4.008, 9.13, 7.664], [3.564, 4.759, 9.417], [6.119, 5.39, 8.016], [0.86, 5.498, 9.085], [4.787, 7.6, 14.983], [8.837, 1.123, 13.55], [3.455, 10.267, 8.66], [6.953, 5.3, 11.44], [5.197, 6.465, 13.877], [6.698, 5.622, 6.464], [3.082, 10.198, 5.502], [0.826, 0.593, 9.955], [2.336, 0.606, 7.836], [9.857, 0.467, 12.469], [7.866, 4.524, 6.117], [0.52, 1.641, 12.261], [9.377, 0.523, 6.671], [7.292, 7.122, 6.109], [1.704, 3.716, 6.222], [3.676, 7.601, 5.369], [1.979, 0.696, 6.241], [3.834, 5.778, 13.368], [5.788, 7.424, 12.476], [3.804, 6.419, 7.548], [4.608, 0.813, 9.182], [5.312, 1.129, 13.422], [5.044, 0.33, 11.973], [8.884, 2.026, 6.218], [8.414, 7.812, 9.086], [9.402, 3.874, 8.128], [4.685, 5.792, 8.74], [0.396, 0.261, 6.093], [1.419, 3.33, 10.373], [4.096, 2.08, 13.886], [2.661, 4.949, 5.659], [9.754, 5.168, 9.032], [0.123, 4.007, 5.86], [8.622, 3.586, 12.624], [7.981, 2.536, 13.658], [3.698, 1.802, 16.724], [7.608, 7.598, 10.499], [7.172, 8.71, 6.541], [8.506, 5.037, 11.914], [2.959, 1.572, 11.236], [8.358, 9.813, 6.172], [4.127, 9.036, 6.048], [3.829, 6.07, 5.966], [2.122, 2.226, 5.665], [3.104, 2.041, 15.177], [4.074, 0.532, 10.734], [5.762, 9.239, 5.875], [9.676, 8.82, 9.4], [3.664, 9.433, 16.654], [7.255, 2.083, 19.124], [9.173, 0.856, 18.8], [3.851, 8.513, 23.023], [0.349, 4.632, 24.503], [2.098, 0.677, 24.126], [0.353, 7.358, 19.131], [7.346, 3.269, 23.033], [5.764, 4.844, 20.456], [2.099, 5.929, 24.131], [9.089, 4.68, 22.551], [7.351, 7.077, 24.558], [9.087, -0.571, 22.54], [0.349, 7.075, 24.553], [1.585, 9.142, 18.647], [0.348, 3.266, 23.028], [9.156, 6.09, 18.648], [9.11, 8.598, 18.94], [7.389, 0.69, 20.57], [5.602, 7.399, 22.742], [5.185, 1.242, 19.382], [2.098, 4.678, 22.547], [6.981, 1.324, 17.299], [3.92, 2.835, 18.602], [7.346, 1.824, 24.555], [7.348, 8.515, 23.023], [9.095, 2.153, 22.739], [9.083, 4.78, 20.33], [9.098, 7.399, 22.739], [0.347, 8.514, 23.024], [7.343, -0.618, 24.497], [0.276, 3.458, 20.905], [7.356, 7.375, 19.09], [0.206, 5.976, 20.649], [9.094, 0.678, 24.125], [5.597, 2.152, 22.741], [2.002, -0.505, 20.412], [5.6, 4.681, 22.549], [3.84, 9.197, 20.815], [5.274, 6.553, 19.695], [0.281, 2.111, 19.272], [6.013, 9.049, 18.582], [3.85, -0.621, 24.496], [2.1, 2.15, 22.736], [0.349, 1.822, 24.548], [9.086, -0.49, 20.385], [5.596, -0.57, 22.537], [3.849, 7.074, 24.553], [7.382, 3.45, 20.882], [2.099, 7.4, 22.739], [5.841, 3.668, 18.777], [5.6, 5.928, 24.136], [7.316, 8.71, 20.876], [2.117, 0.06, 17.194], [5.596, 0.675, 24.126], [7.498, 5.971, 20.595], [3.846, 3.827, 20.657], [0.34, -0.618, 24.496], [5.674, -0.5, 20.335], [0.333, 0.706, 20.698], [1.951, 4.887, 20.477], [0.77, 1.851, 17.233], [1.79, 3.579, 18.941], [0.395, 8.672, 20.878], [7.345, 4.632, 24.513], [9.097, 5.93, 24.135], [3.845, 1.822, 24.555], [3.849, 3.266, 23.03], [2.096, -0.573, 22.543], [7.645, 9.542, 15.719], [3.848, 4.632, 24.505], [2.327, 6.494, 19.459], [9.07, 3.363, 18.796], [1.307, 5.153, 13.53], [8.091, 2.906, 15.191], [1.514, 7.285, 14.681], [8.122, 8.228, 13.802], [4.132, 6.928, 17.627], [3.575, 4.488, 17.442], [8.229, 5.207, 16.244], [10.559, 4.755, 15.44], [5.867, -0.356, 16.641], [2.461, 1.054, 19.114], [9.158, 0.768, 16.257], [6.616, 5.846, 14.355], [2.199, 0.694, 15.075], [1.016, 6.805, 17.205], [3.097, 9.067, 14.18], [1.458, 4.138, 16.855], [0.717, 9.311, 16.174], [9.464, 7.358, 15.556], [6.659, 6.628, 17.413]]}, "run_times": ["melt and quench of 2 cells with the learned potential PET-MAD, 64 runs (164 atoms): 3,224 to 7,169 s each on 4 vCPUs (AMD EPYC, Intel Xeon).", "r²SCAN relaxation, 128 runs (164 atoms): 343 to 2,541 s each on 16 vCPUs (AMD EPYC, Intel Xeon).", "HSE06 single point, 4 runs (164 atoms): 760 to 2,092 s each on 16 vCPUs (AMD EPYC, Intel Xeon)."]}